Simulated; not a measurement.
{"material": "amorphous Zr₀.₈Sc₀.₂O₁.₉ on GaN", "family": "amorphous insulators on GaN and silicon carbide", "design": {"channel": "GaN", "host": "Zr", "guest": "Sc", "share": 0.2, "nitrogen": 0}, "what": "one cell of amorphous Zr₀.₈Sc₀.₂O₁.₉", "formula": "Sc6Zr24O57", "method": "Quenched from the melt with the learned potential PET-MAD, which also gave the vibrations, and relaxed with its cell in r²SCAN (our DFT code). The gap with vibrations is from one snapshot, so its difference from the gap at rest is noisy. A gap is at Γ. It passes over one filled level for every 20 anions, and up to as many empty ones that are spread over fewer than ten atoms. The optical permittivity is from r²SCAN in VASP.", "check_against_measurements": {"summary": "Barriers for holes were compared with 18 photoemission values from three groups, mostly of simple oxides on GaN. A change of insulator within one group's values was 0.63 eV off, against 1.03 eV for predicting no change, but among the metal oxides alone it was hardly better than predicting no change. Barriers for electrons failed the same check (1.6 eV off, no better than no change), and oxynitrides, the interface's own dipole and the other properties are unchecked.", "properties": {"barrier for holes": {"bar": "missed, with an error in a change of 0.63 eV, where 0.5 was allowed and predicting no change gives 1.03", "least_change_taken_as_resolved": "0.65 eV"}}, "failed": {"barrier for electrons": "an error in a change of 1.63 eV, against a bar of 0.50 and 1.60 for predicting no change"}}, "known_limit": "Against 12 measured cases on GaN and SiC, ten of this method's conduction edges were within about 0.8 eV, as often high as low. MgO's was about 3 eV too low, and that of an oxide of Al and Ti 1.5 eV too high. So a change in the barrier for electrons between insulators was no better than predicting none.", "caveats": ["By our own rule, a cell is partly crystallised if its cations' strongest Bragg peak is over half a perfect crystal's. Glassy ones have 0.15 to 0.4 of it, and some lie between.", "The hybrid's gaps of these glasses can miss those of real films by about 2 eV either way. Silica's is 9.9 eV against a measured 8.9 (Afanas'ev and Stesmans, 2000), and MgO's barriers on GaN are 2.3 eV for holes and 0.1 for electrons, against a measured 1.2 and 2.8 (Supardan and colleagues, 2019)."], "quench_ps": 14.4, "partly_crystallised": false, "density_g_cm3": 5.042, "optical_permittivity_zz": 4.547, "gap_ev": {"r2scan": 4.211, "hse06": 5.315, "dielectric_dependent_pbe0": 5.793, "dielectric_dependent_pbe0_with_vibrations": 5.451}, "cations": {"Sc": {"anions_around": 6.0, "median_bond_angstrom": 2.111}, "Zr": {"anions_around": 6.625, "median_bond_angstrom": 2.134}}, "largest_force_left_ev_angstrom": 0.029, "structure_from_learned_potential": {"lattice_angstrom": [[10.376, 0.0, 0.0], [0.0, 10.376, 0.0], [0.0, 0.0, 10.376]], "sites_fractional": [["Sc", 0.5977, 0.8113, 0.7815], ["O", 0.1198, 0.7263, 0.2961], ["O", 0.7216, 0.3624, 0.6301], ["Zr", 0.8062, 0.8558, 0.4545], ["O", 0.5255, 0.8217, 0.9717], ["O", 0.1804, 0.4122, 0.4314], ["O", 0.2479, 0.1099, 0.6643], ["O", 0.9424, 0.4677, 0.3161], ["Zr", 0.7664, 0.1135, 0.0028], ["O", 0.0905, 0.3441, 0.7264], ["O", 0.8618, 0.7417, 0.1402], ["Zr", 0.4371, 0.544, 0.767], ["Zr", 0.835, 0.3398, 0.4429], ["O", 0.557, 0.9829, 0.7144], ["Zr", 0.3896, 0.9301, 0.051], ["O", 0.9415, 0.9459, 0.3411], ["O", 0.9339, 0.0372, 0.1012], ["Zr", 0.6882, 0.8145, 0.0933], ["Zr", 0.5522, 0.6574, 0.4383], ["O", 0.3801, 0.7401, 0.4459], ["Zr", 0.0664, 0.5789, 0.4228], ["Sc", 0.5674, 0.0888, 0.2997], ["O", 0.1994, 0.9136, 0.4832], ["O", 0.1627, 0.4866, 0.2077], ["O", 0.4324, 0.9492, 0.2436], ["Zr", 0.5302, 0.3618, 0.5217], ["O", 0.6476, 0.62, 0.0952], ["O", 0.5181, 0.2118, 0.6563], ["O", 0.3754, 0.2543, 0.4438], ["Sc", 0.2596, 0.7781, 0.6198], ["O", 0.673, 0.2855, 0.0276], ["O", 0.446, 0.2269, 0.2068], ["Sc", 0.0762, 0.0214, 0.6024], ["O", 0.0678, 0.5095, 0.9803], ["O", 0.0091, 0.0768, 0.8001], ["Zr", 0.2443, 0.5779, 0.0514], ["O", 0.345, 0.26, 0.8774], ["Zr", 0.9461, 0.86, 0.807], ["O", 0.2989, 0.7561, 0.1104], ["O", 0.2578, 0.5766, 0.85], ["O", 0.0493, 0.8728, 0.9712], ["Zr", 0.7076, 0.4889, 0.9634], ["Zr", 0.0669, 0.5329, 0.7743], ["O", 0.6661, 0.7555, 0.3118], ["O", 0.1047, 0.1643, 0.46], ["Zr", 0.7692, 0.5608, 0.6496], ["O", 0.8962, 0.2411, 0.2755], ["O", 0.9238, 0.6743, 0.7528], ["Zr", 0.0029, 0.3835, 0.1326], ["O", 0.4525, 0.4889, 0.3697], ["O", 0.3615, 0.414, 0.6458], ["O", 0.5267, 0.4392, 0.9016], ["O", 0.9368, 0.2424, 0.9686], ["O", 0.8574, 0.4514, 0.8215], ["O", 0.6828, 0.741, 0.5806], ["O", 0.5048, 0.086, 0.9694], ["O", 0.5571, 0.5426, 0.6044], ["Zr", 0.4723, 0.2823, 0.0193], ["Sc", 0.794, 0.5932, 0.2558], ["O", 0.7028, 0.4972, 0.4139], ["O", 0.7525, 0.1445, 0.8063], ["Zr", 0.4016, 0.1046, 0.785], ["Zr", 0.2712, 0.8499, 0.3198], ["O", 0.7676, 0.8958, 0.9203], ["O", 0.1702, 0.9778, 0.1952], ["Zr", 0.0876, 0.0824, 0.9825], ["Zr", 0.0355, 0.1103, 0.2902], ["O", 0.1191, 0.8632, 0.7144], ["O", 0.4231, 0.739, 0.7258], ["Zr", 0.6791, 0.1089, 0.6145], ["O", 0.6633, 0.6238, 0.8151], ["O", 0.1286, 0.2232, 0.1422], ["O", 0.8951, 0.6858, 0.426], ["O", 0.878, 0.1847, 0.5753], ["O", 0.6774, 0.0103, 0.1564], ["Zr", 0.2263, 0.2882, 0.5764], ["O", 0.936, 0.4729, 0.5684], ["O", 0.6555, 0.9907, 0.4543], ["O", 0.2683, 0.0093, 0.9245], ["Zr", 0.3227, 0.3733, 0.2868], ["Zr", 0.9018, 0.2658, 0.7594], ["Sc", 0.0132, 0.8488, 0.164], ["O", 0.3742, 0.4456, 0.101], ["O", 0.8745, 0.9302, 0.6239], ["O", 0.1512, 0.6191, 0.6037], ["O", 0.8333, 0.4667, 0.1072], ["O", 0.6539, 0.2329, 0.4263]]}, "structure_after_r2scan": {"lattice_angstrom": [[10.408, 0.065, -0.082], [0.065, 10.564, -0.063], [-0.082, -0.063, 10.099]], "sites_fractional": [["Sc", 0.6007, 0.8105, 0.773], ["O", 0.1238, 0.7224, 0.2803], ["O", 0.723, 0.3666, 0.6326], ["Zr", 0.8021, 0.852, 0.4513], ["O", 0.5265, 0.8253, 0.9663], ["O", 0.1809, 0.4058, 0.4391], ["O", 0.2527, 0.1034, 0.662], ["O", 0.9422, 0.4646, 0.3171], ["Zr", 0.7594, 0.1153, 0.0075], ["O", 0.0904, 0.3434, 0.7293], ["O", 0.8615, 0.7409, 0.1363], ["Zr", 0.4312, 0.5507, 0.7696], ["Zr", 0.8344, 0.3411, 0.4429], ["O", 0.5608, 0.9804, 0.7073], ["Zr", 0.3934, 0.9326, 0.0503], ["O", 0.9414, 0.9475, 0.3479], ["O", 0.9288, 0.0401, 0.1008], ["Zr", 0.6871, 0.8126, 0.0908], ["Zr", 0.5496, 0.6488, 0.4342], ["O", 0.3771, 0.7326, 0.4397], ["Zr", 0.0722, 0.5741, 0.4155], ["Sc", 0.563, 0.0915, 0.3], ["O", 0.1996, 0.9113, 0.4807], ["O", 0.1604, 0.4857, 0.2174], ["O", 0.4273, 0.9564, 0.249], ["Zr", 0.531, 0.3599, 0.5299], ["O", 0.6468, 0.6204, 0.0982], ["O", 0.526, 0.2095, 0.6611], ["O", 0.3778, 0.2514, 0.4478], ["Sc", 0.2562, 0.7779, 0.6183], ["O", 0.6718, 0.2868, 0.032], ["O", 0.4406, 0.2256, 0.2025], ["Sc", 0.0796, 0.0219, 0.6035], ["O", 0.0683, 0.5093, 0.9829], ["O", 0.0136, 0.0781, 0.7979], ["Zr", 0.2378, 0.5848, 0.0629], ["O", 0.3469, 0.2578, 0.868], ["Zr", 0.9404, 0.8595, 0.8053], ["O", 0.3108, 0.7615, 0.1101], ["O", 0.2546, 0.5829, 0.856], ["O", 0.0487, 0.8767, 0.9715], ["Zr", 0.7058, 0.4902, 0.9624], ["Zr", 0.0641, 0.5327, 0.7717], ["O", 0.6653, 0.7542, 0.3128], ["O", 0.1049, 0.1656, 0.4646], ["Zr", 0.7699, 0.5619, 0.6489], ["O", 0.8941, 0.2416, 0.2742], ["O", 0.9235, 0.6754, 0.7523], ["Zr", 0.0032, 0.3807, 0.1299], ["O", 0.4529, 0.4808, 0.37], ["O", 0.3631, 0.4157, 0.6495], ["O", 0.5249, 0.4424, 0.9], ["O", 0.9408, 0.2444, 0.972], ["O", 0.8595, 0.4533, 0.8243], ["O", 0.6828, 0.7384, 0.5792], ["O", 0.5123, 0.0903, 0.9673], ["O", 0.5558, 0.5436, 0.6063], ["Zr", 0.4703, 0.2869, 0.0147], ["Sc", 0.7968, 0.5947, 0.2556], ["O", 0.7069, 0.5025, 0.4154], ["O", 0.7577, 0.144, 0.8082], ["Zr", 0.411, 0.0994, 0.7812], ["Zr", 0.2734, 0.8481, 0.3143], ["O", 0.7652, 0.8904, 0.9156], ["O", 0.1635, 0.9778, 0.1934], ["Zr", 0.089, 0.0791, 0.9853], ["Zr", 0.032, 0.1103, 0.2924], ["O", 0.1112, 0.8605, 0.7092], ["O", 0.4221, 0.7411, 0.7233], ["Zr", 0.6876, 0.1051, 0.6121], ["O", 0.6663, 0.6267, 0.8187], ["O", 0.1308, 0.2225, 0.1497], ["O", 0.903, 0.6887, 0.4201], ["O", 0.8779, 0.188, 0.5751], ["O", 0.6728, 0.0048, 0.1568], ["Zr", 0.2302, 0.2841, 0.5851], ["O", 0.9386, 0.4757, 0.5714], ["O", 0.6572, 0.9913, 0.4484], ["O", 0.2717, 0.0129, 0.9247], ["Zr", 0.3194, 0.3662, 0.2884], ["Zr", 0.9045, 0.2684, 0.7645], ["Sc", 0.0075, 0.8505, 0.1673], ["O", 0.3654, 0.4456, 0.099], ["O", 0.8578, 0.936, 0.6277], ["O", 0.1526, 0.6187, 0.6018], ["O", 0.8344, 0.4671, 0.1063], ["O", 0.6543, 0.2346, 0.4249]]}, "run_times": ["r²SCAN and HSE06 on the channel's crystal in our DFT code (4 atoms): 11 s on 16 vCPUs (Intel Xeon).", "melt, quench and vibrations of the glass with PET-MAD, 6 runs (87 atoms): 1,671 to 1,768 s each on 4 vCPUs (AMD EPYC).", "r²SCAN relaxation of the glass in our DFT code, 6 runs (87 atoms): 64 to 250 s each on 16 vCPUs (AMD EPYC, Intel Xeon).", "levels of the glass in our DFT code, once with HSE06 and twice with dielectric-dependent PBE0, 6 runs (87 atoms): 143 to 413 s each on 16 vCPUs (AMD EPYC).", "melt and quench of the insulator on the channel with PET-MAD, 10 runs (293 atoms): 1,085 to 1,841 s each on 16 vCPUs (AMD EPYC, Intel Xeon).", "r²SCAN relaxation of the stack in our DFT code, 10 runs (383 atoms): 348 to 1,406 s each on 16 vCPUs (AMD EPYC, Intel Xeon)."]}